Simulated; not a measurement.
{"formula": "Ga2Te3", "space_group": "Cc", "property": "surface energy and band edges", "of": {"face": "(0 0 1)", "terminations": ["Te, with 2 Te at 0.21 Å beneath it as cut", "2 Ga, with 2 Te at 0.77 Å beneath it as cut"]}, "method": {"name": "r²SCAN+rVV10 on a slab", "program": "dft"}, "notes": ["The cut breaks 4.4 Ga–Te (2.66 to 2.67 Å) bonds per nm², for the two new faces together.", "The slab's two sides differ, so its energy and stress are their means, and any pair of numbers is in the order of the terminations.", "The slab is bare and stoichiometric. A learned potential (PET-OMat) chose its cut.", "The values leave out spin–orbit coupling.", "The remaining notes are on the crystal's structure and ground state.", "Without spin–orbit coupling, a narrow gap in r²SCAN+rVV10 of a compound of Sb, Te, Hg or Tl can be too wide as well as too narrow.", "With spin–orbit coupling a gap in r²SCAN+rVV10 is usually too narrow, so it needn't be nearer the real one than the gap without."], "caution": "Some of these results are doubtful; see the notes after them.", "structure": {"cell": {"a": 7.231, "b": 12.634, "c": 7.21, "beta": 108.83}, "sites": [["Ga", "4a", 0, 0.0866, 0], ["Ga", "4a", 0.0283, 0.2497, 0.5032], ["Te", "4a", 0.1275, 0.4176, 0.3581], ["Te", "4a", 0.1384, 0.2637, 0.8915], ["Te", "4a", 0.1697, 0.0772, 0.3873]], "relaxed_in": "r²SCAN+rVV10", "starting_structure": "a calculated one from the Materials Project", "slab": {"atoms": 30, "thickness_A": 20.5, "surface_cell": {"a": 7.23, "b": 7.28, "gamma": 60.2}}}, "values": {"mean_surface_energy_J_per_m2": null, "ionisation_energy_eV": null, "electron_affinity_eV": null}, "ground_state": {"method": "r²SCAN+rVV10", "program": "dft", "energy_above_hull_meV_per_atom": 0, "magnetic_order": "none"}, "notes_on_the_results": {"notes": ["As cut, the slab has an electric field inside, from a polar cut or from charge that passes between its sides, and it wasn't relaxed. Another termination of this face needn't have one. Such a field tilts a slab's levels, and makes its energy depend on its thickness. So its figures are unreliable, and none is given as a value."], "on_the_method": {"known_error": "None applies, since it gives no value."}}, "run_times": {"this_property": ["The learned potential PET-OMat, first guess at the structure, which DFT may not use (10 atoms): 7 s on 4 vCPUs (AMD EPYC).", "The learned potential PET-OMat, screening and relaxations of candidate slabs, 3 runs (at most 128 atoms): from 53 s (1 face) to 4.4 min (14 faces) on 16 vCPUs (AMD EPYC), summing to 8.1 min.", "r²SCAN+rVV10 relaxation in a fixed cell, 11 runs (cell with vacuum): from 29 s (20 atoms, 9 k-points, 5 steps) to 6.0 min (80 atoms, 15 k-points, 6 steps) on 16 vCPUs (AMD EPYC), summing to 21 min.", "r²SCAN+rVV10 single point, 22 runs: from 12 s (20 atoms, 9 k-points, cell with vacuum) to 6.7 min (80 atoms, 32 k-points, cell with vacuum) on 16 vCPUs, summing to 36 min.", "r²SCAN+rVV10 single point, 6 runs: from 14 s (10 atoms, 36 k-points) to 40 s (20 atoms, 9 k-points, cell with vacuum) on 4 vCPUs (AMD EPYC), summing to 2.6 min.", "r²SCAN+rVV10 single point with band energies (30 atoms, 16 k-points, bands at 20 k-points, cell with vacuum): 68 s on 16 vCPUs (AMD EPYC).", "r²SCAN+rVV10 single point with band energies, 2 runs (10 atoms, bands at 1 k-point): 12 s (3×3×3 k-mesh) and 18 s (60 k-points) on 4 vCPUs (AMD EPYC).", "HSE06 single point with band energies (10 atoms, 60 k-points, bands at 5 k-points): 67 s on 16 vCPUs (AMD EPYC).", "HSE06 single point, 3 runs (9 k-points, cell with vacuum): from 5.4 min (20 atoms) to 22 min (30 atoms) on 16 vCPUs (AMD EPYC), summing to 38 min.", "HSE06 single point (60 atoms, 6 k-points, cell with vacuum): 37 min on 32 vCPUs (AMD EPYC).", "Together these used 48 vCPU-hours.", "These runs were for 5 cuts of its faces together."]}}